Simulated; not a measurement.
{"formula": "Ba2NiPd", "space_group": "R3m", "property": "magnetocrystalline anisotropy and orbital moments", "method": {"name": "r²SCAN with spin–orbit coupling, in the projected form, by second variation, summed by tetrahedra", "program": "dft", "known_error": "On 20 ferromagnetic metals in our tests, given their measured structures and orders, it had the measured easy direction for 16 and the anisotropy constant within a factor of two for 10, but another order can reverse its sign. r²SCAN has no unique form for spins that can tilt. On 60 random magnets with small cells, in the DFT code but with smearing, older PAW data and coarser k-meshes, the spin–orbit part in its multicollinear form, which we trust less, differed from the projected form's by a median of 21%, and had the other sign for 6. In the projected form, second variation came within 10% of self-consistent runs for 56 of the 58 of those that had both."}, "notes": ["The anisotropy is for 0 K, and includes the dipolar energy. We haven't tested the orbital moments against measurements."], "caution": "The crystal's structure or ground state is in some doubt; see the notes after the results.", "structure": {"cell": {"a": 4.368, "c": 25.119}, "sites": [["Ba", "3a", 0, 0, 0], ["Ba", "3a", 0, 0, 0.1633], ["Ni", "3a", 0, 0, 0.4148], ["Pd", "3a", 0, 0, 0.7485]], "relaxed_in": "r²SCAN+rVV10", "starting_structure": "a calculated one from the Alexandria database"}, "values": {"anisotropy_constant_MJ_per_m3": 0.072, "anisotropy_energy_meV_per_magnetic_atom": 0.063, "easy_axis": "c", "hard_axis": "[110]", "direction_is_clear_of_the_k_point_error": true, "orbital_moments_μB": {"spins along c": {"Ni": 0.05, "Pd": 0.011}, "spins along [1 −1 0]": {"Ni": 0.02, "Pd": 0.005}}}, "ground_state": {"method": "r²SCAN+rVV10", "program": "dft", "energy_above_hull_meV_per_atom": 86, "magnetic_order": "ferromagnetic", "kind_of_order_is_decided_in_this_method": false}, "notes_on_the_results": {"notes": ["Spin–orbit coupling is added to the collinear state by second variation. In r²SCAN the spin moments within atomic spheres are Ni 0.33, Pd 0.08 μB.", "The easiest direction is c. Spins along [1 −1 0] cost 0.063 meV per magnetic atom more, and along [110], the hardest, 0.067. The barrier between the first two is K = 0.072 MJ/m³, to within about 0.024 from the k-points and how they are summed.", "In meV per magnetic atom, the energy along [1 −1 0] less that along c is made of +0.098 from spin–orbit coupling in second variation with smearing, −0.035 from removing the smearing and −0.001 from the dipolar fields between the atoms (without a sample's shape). Half the change in each element's spin–orbit energy is Ba −0.018, Ni +0.125, Pd −0.005. That splits what two elements cause together equally between them, and would add up to the first part if second order were exact.", "Orbital moments are means over a site's atoms, projected on orthogonalised (Löwdin) atomic orbitals, in second variation, and positive where parallel to the atom's spin.", "The dipolar part is summed over the spin density of the run without spin–orbit coupling. It leaves out each atom's field on itself, taking an atom to be all the points that lie nearest to it.", "In its projected form, r²SCAN sees the spin density only along the direction that is being tested, so a tilt of the spins away from that direction has no exchange field.", "The finest k-mesh has 2,304 points. The directions' energies are summed on it by tetrahedra, which have no smearing but converge more slowly with the k-mesh. The density, the spin and orbital moments and the elements' shares have a Gaussian smearing of 0.1 eV. The PAW data and the cutoff, of 528 eV, are the defaults of the DFT code.", "The remaining notes are on the crystal's structure and ground state.", "The crystal's relaxation began in space group Cm with 4 atoms in the primitive cell, and ended within 0.03 Å of the higher symmetry of space group R3m.", "The magnetic order is undecided, since the lowest states are too close to rank with confidence. DFT often gives a metal weak moments that the real one lacks, so this one's may not be real."]}, "run_times": {"this_property": ["r²SCAN single point (4 atoms, 288 k-points, spin-polarised): 73 s on 4 vCPUs (Intel Xeon).", "NumPy and SciPy, dipolar sum over the spin density: 3 s on 4 vCPUs (Intel Xeon).", "r²SCAN single point with force-theorem magnetic anisotropy, continued from the converged state (4 atoms, 288 k-points, 2,304-point k-mesh for the non-self-consistent bands, spin-polarised): 5.8 min on 4 vCPUs (Intel Xeon).", "Together these used 28 vCPU-minutes."]}}